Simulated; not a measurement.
{"formula": "BaCu2Se2", "space_group": "Pnma", "property": "Bader charges", "method": {"name": "r²SCAN, with Bader's analysis of the density", "program": "our DFT code", "known_error": "In our tests on over 100 crystals, our DFT code's and VASP's mean charges of an element differed by 0.01 e in the median, and by about 0.3 e at most, in perchlorates, where our DFT code's match a calculation with all the electrons."}, "notes": ["A Bader charge is not an oxidation state: in a salt it's usually smaller, and in an alloy it also counts how the atoms share the space.", "Our own script averages the atoms' charges, and gives any maximum of the density on a bond between two like atoms of a non-metal or metalloid to those atoms.", "The remaining notes are on the crystal's structure and ground state.", "r²SCAN puts Cu's and Ag's filled d levels too high, so such a compound's gap is typically 0.6 to 1.1 eV too narrow, and can close."], "structure": {"cell": {"a": 9.576, "b": 4.198, "c": 10.783}, "sites": [["Ba", "4c", 0.2414, 0.25, 0.1772], ["Cu", "4c", 0.0555, 0.25, 0.8885], ["Cu", "4c", 0.0783, 0.25, 0.4572], ["Se", "4c", 0.341, 0.25, 0.4608], ["Se", "4c", 0.4788, 0.25, 0.8309]], "relaxed_in": "r²SCAN", "starting_structure": "a measured one from the Crystallography Open Database"}, "values": {"mean_charges_e": {"Ba": 1.39, "Cu": 0.31, "Se": -1.01}, "mean_basin_volumes_Å3": {"Ba": 25.3, "Cu": 14.6, "Se": 26.9}}, "ground_state": {"method": "r²SCAN", "program": "our DFT code", "energy_above_hull_meV_per_atom": 1, "magnetic_order": "none"}, "notes_on_the_results": {"notes": ["The remaining notes are on the crystal's structure and ground state.", "An estimate puts this formula's other structure higher. It rests on a stored DFT result in our DFT code's r²SCAN+D3, shifted by a fit to the scale of our DFT code's r²SCAN. Only the shift depends on a structure that a learned potential relaxed."]}, "run_times": {"this_property": ["Our DFT code, r²SCAN single point with Bader charges (20 atoms, 96 k-points): 69 s on 4 vCPUs (AMD EPYC)."]}}